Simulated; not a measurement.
{"formula": "Co10GaB3", "space_group": "Fm-3m", "property": "electric field gradients and quadrupole couplings", "method": {"name": "r²SCAN", "program": "dft", "known_error": "In our tests on 74 crystals, none a known magnet or with a U, 83 quadrupole couplings lay typically 10% from the measured ones, but small ones can be far off, and in four salts with nearly degenerate d orbitals Fe's Mössbauer splittings were mostly 1.6 to 3 times too large."}, "notes": ["The gradients are for atoms at rest. Vzz is the tensor's principal value of largest size. A coupling is the size of eQVzz/h, for the isotope's tabulated quadrupole moment Q (Stone, IAEA, INDC(NDS)-0833, 2021). A site's number counts its element's sites in the structure's order.", "The gradients are those of the magnetic state, whose order, uneven filling of the orbitals or slight distortion can give a site a gradient or an asymmetry that the structure's symmetry forbids. Where it makes a site's atoms differ, the largest is given. An NQR line leaves out the hyperfine field of that order, which would split it.", "The remaining notes are on the crystal's structure and ground state.", "r²SCAN puts the magnetic metals Cr, Fe and Co too low in energy beside many of their compounds, so one that has been made can seem unstable, most of all where that element is among its competing phases.", "r²SCAN can give a metal moments that are too large, or that the real one lacks, and can choose the wrong order."], "caution": "Some of these results are doubtful; see the notes after them.", "structure": {"cell": {"a": 10.356}, "sites": [["Co", "32f", 0.3816, 0.3816, 0.3816], ["Co", "48h", 0, 0.1676, 0.1676], ["Ga", "8c", 0.25, 0.25, 0.25], ["B", "24e", 0.2812, 0, 0]], "relaxed_in": "r²SCAN", "starting_structure": "a calculated one from the Alexandria database"}, "values": {"sites": {"Co1": {"Vzz_1e21_V_per_m2": -0.8, "asymmetry": 0.0, "isotope": "59Co", "quadrupole_coupling_size_MHz": 8.07, "highest_NQR_line_MHz": 1.73}, "Co2": {"Vzz_1e21_V_per_m2": -6.02, "asymmetry": 0.23, "isotope": "59Co", "quadrupole_coupling_size_MHz": 61.1, "highest_NQR_line_MHz": 13.0}, "Ga": {"Vzz_1e21_V_per_m2": 0.0}, "B": {"Vzz_1e21_V_per_m2": 0.21, "asymmetry": 0.0, "Vzz_axis": "along ⟨100⟩", "isotope": "11B", "quadrupole_coupling_size_MHz": 0.206, "highest_NQR_line_MHz": 0.103}}}, "ground_state": {"method": "r²SCAN", "program": "dft", "energy_above_hull_meV_per_atom": 64, "magnetic_order": "ferromagnetic"}, "notes_on_the_results": {"notes": ["Among the atoms of B, Vzz lies along 3 different directions.", "By Löwdin's projections, B's p orbital along the axis of Vzz holds 0.97 electrons, and the two across it 1.00 each on average. These counts move charge from anions to cations, so they compare only between sites with like neighbours, and to about 0.03 electron. In our tests an imbalance of under 0.2 electron followed the gradient poorly.", "At Co1 and Co2, a coarser mesh of k-points may change the gradient by up to a quarter, or by 0.04 × 10²¹ V/m² where it is small."]}, "run_times": {"this_property": ["r²SCAN single point with electric field gradients, 2 runs (28 atoms, spin-polarised): 42 s (6×6×6 k-mesh) and 46 s (7×7×7 k-mesh) on 16 vCPUs (AMD EPYC).", "r²SCAN single point (28 atoms, 7×7×7 k-mesh, spin-polarised): 65 s on 16 vCPUs (AMD EPYC).", "Together these used 41 vCPU-minutes."]}}